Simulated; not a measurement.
{"formula": "Na2Ga3Sb3", "space_group": "Pnma", "property": "Bader charges", "method": {"name": "r²SCAN+rVV10, with Bader's analysis of the density", "program": "our DFT code", "known_error": "In our tests on over 100 crystals, our DFT code's and VASP's mean charges of an element differed by 0.01 e in the median, and by about 0.3 e at most, in perchlorates, where our DFT code's match a calculation with all the electrons."}, "notes": ["Sites are numbered by element in the order of the structure's list, and are given only where an element's atoms differ by 0.05 e or more.", "A Bader charge is not an oxidation state: in a salt it's usually smaller, and in an alloy it also counts how the atoms share the space.", "Our own script averages the atoms' charges, and gives any maximum of the density on a bond between two like atoms of a non-metal or metalloid to those atoms.", "The values leave out spin–orbit coupling.", "The remaining notes are on the crystal's structure and ground state.", "Without spin–orbit coupling, a narrow gap in r²SCAN+rVV10 of a compound of Sb, Te, Hg or Tl can be too wide as well as too narrow."], "values": {"mean_charges_e": {"Na": 0.84, "Ga": 0.16, "Sb": -0.72}, "charges_of_unlike_sites_e": {"Ga1": 0.26, "Ga2": 0.08, "Ga3": 0.12, "Sb1": -0.7, "Sb2": -0.6, "Sb3": -0.85}, "mean_basin_volumes_Å3": {"Na": 10.3, "Ga": 21.0, "Sb": 41.1}}, "structure": {"cell": {"a": 26.727, "b": 4.283, "c": 7.23}, "sites": [["Na", "4c", 0.0032, 0.25, 0.2213], ["Na", "4c", 0.183, 0.25, 0.2503], ["Ga", "4c", 0.1223, 0.25, 0.8968], ["Ga", "4c", 0.2923, 0.25, 0.0677], ["Ga", "4c", 0.3814, 0.25, 0.9521], ["Sb", "4c", 0.0718, 0.25, 0.5861], ["Sb", "4c", 0.2197, 0.25, 0.792], ["Sb", "4c", 0.4071, 0.25, 0.59]], "relaxed_in": "r²SCAN+rVV10", "starting_structure": "a calculated one from the Materials Project"}, "ground_state": {"method": "r²SCAN+rVV10", "program": "our DFT code", "energy_above_hull_meV_per_atom": 0, "magnetic_order": "none"}, "run_times": {"this_property": ["Our DFT code, r²SCAN+rVV10 single point with Bader charges (32 atoms, 48 k-points): 40 s on 16 vCPUs (AMD EPYC)."]}}